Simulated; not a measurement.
{"formula": "CuZr2Te4", "space_group": "Fd-3m", "property": "band gap", "method": {"name": "HSE06, without phonons or spin–orbit coupling", "program": "dft", "known_error": "In our tests HSE06 closed several narrow gaps, of up to 0.3 eV, and an optical one of 0.75 eV. A zero can also be false where the real crystal has a lower symmetry."}, "notes": ["The calculation keeps the crystal's symmetry, so it could miss a gap that needs orbitals or charges to order, or atoms to pair."], "structure": {"origin_choice": 2, "cell": {"a": 11.653}, "sites": [["Cu", "8a", 0.125, 0.125, 0.125], ["Zr", "16d", 0.5, 0.5, 0.5], ["Te", "32e", 0.25, 0.25, 0.25]], "relaxed_in": "r²SCAN+rVV10", "starting_structure": "a calculated one from the Open Quantum Materials Database"}, "values": {"band_gap_eV": 0.0, "band_gap_with_spin_orbit_eV": null}, "ground_state": {"method": "r²SCAN+rVV10", "program": "dft", "energy_above_hull_meV_per_atom": 71, "band_gap_eV": 0.0, "band_gap_with_spin_orbit_eV": 0.0, "magnetic_order": "none"}, "notes_on_the_results": {"notes": ["HSE06 with spin–orbit coupling wasn't run, since so plain a metal would have no gap with it either."]}, "run_times": {"this_property": ["HSE06 single point with band energies (14 atoms, 4×4×4 k-mesh, bands at 1 k-point): 37 s on 16 vCPUs (Intel Xeon).", "HSE06 single point (14 atoms, 4×4×4 k-mesh): 31 s on 16 vCPUs (Intel Xeon).", "Together these used 18 vCPU-minutes."]}}